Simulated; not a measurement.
{"formula": "InGaAlSb3", "space_group": "Imm2", "property": "surface energy and band edges", "of": {"face": "(1 0 1)", "terminations": ["Sb, with Al at 0.34 Å beneath it as cut", "Ga, with Sb at 0.34 Å beneath it as cut"]}, "method": {"name": "r²SCAN+rVV10 on a slab", "program": "dft"}, "notes": ["The cut breaks 2.3 Al–Sb (2.68 Å), 2.3 Ga–Sb (2.66 Å) and 2.3 In–Sb (2.80 Å) bonds per nm², for the two new faces together.", "The slab's two sides differ, so its energy and stress are their means, and any pair of numbers is in the order of the terminations.", "The slab is bare and stoichiometric. A learned potential (PET-OMat) chose its cut.", "The values leave out spin–orbit coupling.", "The remaining notes are on the crystal's structure and ground state.", "Without spin–orbit coupling, a narrow gap in r²SCAN+rVV10 of a compound of Sb, Te, Hg or Tl can be too wide as well as too narrow.", "With spin–orbit coupling a gap in r²SCAN+rVV10 is usually too narrow, so it needn't be nearer the real one than the gap without."], "caution": "Some of these results are doubtful; see the notes after them.", "structure": {"cell": {"a": 4.417, "b": 4.424, "c": 18.834}, "sites": [["In", "2a", 0, 0, 0], ["Ga", "2a", 0, 0, 0.3305], ["Al", "2a", 0, 0, 0.6705], ["Sb", "2b", 0, 0.5, 0.2509], ["Sb", "2b", 0, 0.5, 0.5911], ["Sb", "2b", 0, 0.5, 0.9095]], "relaxed_in": "r²SCAN+rVV10", "starting_structure": "a calculated one from the Materials Project", "slab": {"atoms": 36, "thickness_A": 25.8, "surface_cell": {"a": 4.42, "b": 9.92, "gamma": 102.9}}}, "values": {"mean_surface_energy_J_per_m2": null, "ionisation_energy_eV": null, "electron_affinity_eV": null}, "ground_state": {"method": "r²SCAN+rVV10", "program": "dft", "energy_above_hull_meV_per_atom": 13, "magnetic_order": "none"}, "notes_on_the_results": {"notes": ["As cut, the slab has an electric field inside, from a polar cut or from charge that passes between its sides, and it wasn't relaxed. Another termination of this face needn't have one. Such a field tilts a slab's levels, and makes its energy depend on its thickness. So its figures are unreliable, and none is given as a value."], "on_the_method": {"known_error": "None applies, since it gives no value."}}, "run_times": {"this_property": ["The learned potential PET-OMat, first guess at the structure, which DFT may not use (6 atoms): 8 s on 4 vCPUs (AMD EPYC).", "The learned potential PET-OMat, screening and relaxations of candidate slabs, 5 runs (at most 128 atoms): from 24 s (1 face) to 2.6 min (15 faces) on 16 vCPUs, summing to 5.3 min.", "r²SCAN+rVV10 relaxation in a fixed cell, 7 runs (cell with vacuum): from 23 s (24 atoms, 16 k-points, 4 steps) to 1.9 min (36 atoms, 45 k-points, 6 steps) on 16 vCPUs (AMD EPYC), summing to 7.9 min.", "r²SCAN+rVV10 single point, 25 runs: from 12 s (12 atoms, 100 k-points) to 3.0 min (36 atoms, 78 k-points, cell with vacuum) on 16 vCPUs (AMD EPYC), summing to 29 min.", "r²SCAN+rVV10 single point, 5 runs: from 17 s (6 atoms, 168 k-points) to 28 s (30 atoms, 4 k-points, cell with vacuum) on 4 vCPUs (AMD EPYC), summing to 1.9 min.", "r²SCAN+rVV10 single point with band energies, 2 runs (cell with vacuum): 56 s (36 atoms, 25 k-points, bands at 20 k-points) and 2.4 min (48 atoms, 14 k-points, bands at 15 k-points) on 16 vCPUs (AMD EPYC).", "r²SCAN+rVV10 single point with band energies, 2 runs (6 atoms, bands at 1 k-point): 13 s (72 k-points) and 15 s (147 k-points) on 4 vCPUs (AMD EPYC).", "HSE06 single point with band energies (6 atoms, 72 k-points, bands at 2 k-points): 33 s on 16 vCPUs (Intel Xeon).", "HSE06 single point, 3 runs (cell with vacuum): from 8.6 min (24 atoms, 9 k-points) to 22 min (30 atoms, 4 k-points) on 16 vCPUs (AMD EPYC), summing to 47 min.", "Together these used 25 vCPU-hours.", "These runs were for 7 cuts of its faces together."]}}